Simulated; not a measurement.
{"formula": "CrNi2Si3", "space_group": "Pmc2_1", "property": "Bader charges", "method": {"name": "r²SCAN, with Bader's analysis of the density", "program": "our DFT code", "known_error": "In our tests on over 100 crystals, our DFT code's and VASP's mean charges of an element differed by 0.01 e in the median, and by about 0.3 e at most, in perchlorates, where our DFT code's match a calculation with all the electrons."}, "notes": ["Sites are numbered by element in the order of the structure's list, and are given only where an element's atoms differ by 0.05 e or more.", "A Bader charge is not an oxidation state: in a salt it's usually smaller, and in an alloy it also counts how the atoms share the space.", "Our own script averages the atoms' charges, and gives any maximum of the density on a bond between two like atoms of a non-metal or metalloid to those atoms.", "Electrons between the atoms, as in an electride, count as an atom's unless the density has a maximum there.", "The remaining notes are on the crystal's structure and ground state.", "r²SCAN puts the magnetic metals Cr, Fe and Co too low in energy beside many of their compounds, so one that has been made can seem unstable, most of all where that element is among its competing phases."], "values": {"mean_charges_e": {"Cr": 0.39, "Ni": -0.54, "Si": 0.23}, "charges_of_unlike_sites_e": {"Ni1": -0.6, "Ni2": -0.48, "Si1": 0.38, "Si2": 0.08, "Si3": 0.23}, "mean_basin_volumes_Å3": {"Cr": 10.4, "Ni": 12.1, "Si": 12.3}}, "structure": {"cell": {"a": 3.33, "b": 8.426, "c": 5.096}, "sites": [["Cr", "2a", 0, 0.1041, 0], ["Ni", "2a", 0, 0.2145, 0.4982], ["Ni", "2b", 0.5, 0.4603, 0.5192], ["Si", "2a", 0, 0.3824, 0.8387], ["Si", "2b", 0.5, 0.0684, 0.6731], ["Si", "2b", 0.5, 0.2776, 0.1891]], "relaxed_in": "r²SCAN", "starting_structure": "a guess, made by putting other elements into a known structure and scaling its cell"}, "ground_state": {"method": "r²SCAN", "program": "our DFT code", "energy_above_hull_meV_per_atom": 58, "magnetic_order": "none"}, "run_times": {"this_property": ["Our DFT code, r²SCAN single point with Bader charges (12 atoms, 616 k-points): 83 s on 4 vCPUs (AMD EPYC)."]}}